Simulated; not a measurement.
{"formula": "BaPtZn2Ga", "space_group": "Imm2", "property": "electric field gradients and quadrupole couplings", "method": {"name": "r²SCAN", "program": "dft", "known_error": "These runs use's own PAW data, which differ from the ground state's."}, "notes": ["The gradients are for atoms at rest. Vzz is the tensor's principal value of largest size. A coupling is the size of eQVzz/h, for the isotope's tabulated quadrupole moment Q (Stone, IAEA, INDC(NDS)-0833, 2021). A site's number counts its element's sites in the structure's order.", "Spin–orbit coupling is left out, which can move the gradients at and beside Pt. In our tests it moved some heavy elements' by next to nothing, and Bi's in Bi₂Se₃ by over half.", "We haven't compared a gradient at Pt with measurement, so the known error doesn't cover it."], "caution": "Some of these results are doubtful; see the notes after them.", "structure": {"cell": {"a": 4.407, "b": 4.544, "c": 10.742}, "sites": [["Ba", "2a", 0, 0, 0], ["Pt", "2a", 0, 0, 0.3738], ["Zn", "2a", 0, 0, 0.6171], ["Zn", "2b", 0, 0.5, 0.2547], ["Ga", "2b", 0, 0.5, 0.7541]], "relaxed_in": "r²SCAN", "starting_structure": "a calculated one from the Alexandria database"}, "values": {"sites": {"Ba": {"Vzz_1e21_V_per_m2": 4.12, "asymmetry": 0.91, "isotope": "137Ba", "quadrupole_coupling_size_MHz": 23.5, "highest_NQR_line_MHz": 13.3}, "Pt": {"Vzz_1e21_V_per_m2": -9.53, "asymmetry": 0.65, "Vzz_axis": "along c (towards a neighbouring Zn)"}, "Zn1": {"Vzz_1e21_V_per_m2": -4.15, "asymmetry": 0.99, "isotope": "67Zn", "quadrupole_coupling_size_MHz": 12.2, "highest_NQR_line_MHz": 3.25}, "Zn2": {"Vzz_1e21_V_per_m2": -4.69, "asymmetry": 0.01, "isotope": "67Zn", "quadrupole_coupling_size_MHz": 13.8, "highest_NQR_line_MHz": 4.15}, "Ga": {"Vzz_1e21_V_per_m2": 5.05, "asymmetry": 0.1, "isotope": "69Ga", "quadrupole_coupling_size_MHz": 20.9, "highest_NQR_line_MHz": 10.5}}}, "ground_state": {"method": "r²SCAN", "program": "dft", "energy_above_hull_meV_per_atom": 80, "magnetic_order": "none"}, "notes_on_the_results": {"notes": ["By Löwdin's projections in the DFT code, Pt's d orbitals hold 9.19 electrons, and dxy + dx²−y² − (dxz + dyz)/2 − dz² is −0.03, with z along the axis of Vzz. These counts move charge from anions to cations, so they compare only between sites with like neighbours, and to about 0.03 electron. A positive imbalance makes Vzz more positive, but uneven p orbitals, which aren't counted, often outweigh it.", "The gradient at Pt is what is left of large parts that cancel.", "At Ba, Zn1, Zn2 and Ga, a coarser mesh of k-points may change the gradient by up to a quarter, or by 0.04 × 10²¹ V/m² where it is small.", "Where the asymmetry is near 1, Vzz's sign and axis say little."]}, "run_times": {"this_property": ["r²SCAN single point with electric field gradients (5 atoms, 3,840 k-points): 70 s on 4 vCPUs (Intel Xeon).", "r²SCAN single point with electric field gradients on a coarser k-mesh as a check (5 atoms, 2,000 k-points): 72 s on 4 vCPUs (Intel Xeon).", "r²SCAN single point (5 atoms, 864 k-points): 41 s on 4 vCPUs (AMD EPYC).", "Together these used 12 vCPU-minutes."]}}